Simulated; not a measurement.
{"formula": "Hf6PtSb2", "space_group": "P-62m", "property": "Bader charges", "method": {"name": "r²SCAN, with Bader's analysis of the density", "program": "our DFT code", "known_error": "In our tests on over 100 crystals, our DFT code's and VASP's mean charges of an element differed by 0.01 e in the median, and by about 0.3 e at most, in perchlorates, where our DFT code's match a calculation with all the electrons."}, "notes": ["Sites are numbered by element in the order of the structure's list, and are given only where an element's atoms differ by 0.05 e or more.", "A Bader charge is not an oxidation state: in a salt it's usually smaller, and in an alloy it also counts how the atoms share the space.", "Our own script averages the atoms' charges, and gives any maximum of the density on a bond between two like atoms of a non-metal or metalloid to those atoms.", "Electrons between the atoms, as in an electride, count as an atom's unless the density has a maximum there.", "The values leave out spin–orbit coupling."], "values": {"mean_charges_e": {"Hf": 1.07, "Pt": -2.69, "Sb": -1.86}, "charges_of_unlike_sites_e": {"Hf1": 0.97, "Hf2": 1.17}, "mean_basin_volumes_Å3": {"Hf": 17.4, "Pt": 26.9, "Sb": 29.5}}, "structure": {"cell": {"a": 7.765, "c": 3.648}, "sites": [["Hf", "3f", 0.4027, 0, 0], ["Hf", "3g", 0.7485, 0, 0.5], ["Pt", "1a", 0, 0, 0], ["Sb", "2d", "1/3", "2/3", 0.5]], "relaxed_in": "r²SCAN", "starting_structure": "a calculated one, made by putting other elements into a structure from the Materials Project or the Crystallography Open Database and relaxing it with the learned potential PET-OMat"}, "ground_state": {"method": "r²SCAN", "program": "our DFT code", "energy_above_hull_meV_per_atom": 0, "magnetic_order": "none"}, "run_times": {"this_property": ["Our DFT code, r²SCAN single point with Bader charges (9 atoms, 686 k-points): 60 s on 4 vCPUs (AMD EPYC)."]}}